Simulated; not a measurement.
{"formula": "Ag3NSeO3", "space_group": "R3c", "property": "point defect", "of": {"defect": "N vacancy"}, "method": {"name": "HSE06 supercell at one k-point, with the atoms held where r²SCAN left them after a search in PBEsol, and corrected for its size", "program": "VASP 6.6.1, with our DFT code for the band gap and the permittivities, and pydefect 0.10.1 for the correction", "known_error": "Seven anion vacancies' levels were 0.5 eV from measured ones on average."}, "notes": ["Charges from +3 to −1 were calculated, in a supercell of 64 atoms whose images lie 10.5 Å apart. There, at one mean-value k-point, away from Γ, VASP relaxed twelve defect structures with PBEsol, and then, with r²SCAN, the best at each charge that the defect held. A relaxation stops, often at its first step in the second functional, once it is predicted to gain under 4 meV more in the first or 8 meV in the second, and that gain is counted. One that runs out of steps may have up to 50 meV left. The size correction (after Kumagai and Oba) uses a static permittivity of 8.1 to 10.6 by axis.", "The remaining notes are on the crystal's structure and ground state.", "r²SCAN puts Cu's and Ag's filled d levels too high, so such a compound's gap is typically 0.8 to 1.5 eV too narrow, and can close."], "structure": {"cell": {"a": 8.462, "c": 11.555}, "sites": [["Ag", "18b", 0.0609, 0.2614, 0], ["N", "6a", 0, 0, 0.068], ["Se", "6a", 0, 0, 0.2174], ["O", "18b", 0.0733, 0.2086, 0.2726]], "relaxed_in": "r²SCAN", "starting_structure": "a measured one from the Crystallography Open Database"}, "values": {"host_band_gap_eV": 1.85, "stable_charges": [1, 0, -1], "transition_levels": [{"charges": "+1/0", "above_valence_band_eV": 1.06, "below_conduction_band_eV": 0.79}, {"charges": "0/-1", "above_valence_band_eV": 1.4, "below_conduction_band_eV": 0.45}]}, "ground_state": {"method": "r²SCAN", "program": "our DFT code", "energy_above_hull_meV_per_atom": 327, "magnetic_order": "none"}, "notes_on_the_results": {"notes": ["VASP then ran HSE06 on three of the defect's structures and on the perfect cell, with the atoms held. Those are the states that were stable in r²SCAN or might become so, and the hybrid hasn't tested any other charge. The valence-band top is the perfect cell's highest level, moved by r²SCAN's step from its k-point to the true top, and the gap of 1.9 eV is HSE06's by our DFT code.", "As the Fermi level rises through the gap, the defect's charge goes from +1 to 0, then −1. (+1/0) lies 1.06 eV above the valence-band top and 0.79 eV below the conduction-band bottom. (0/−1) lies 1.40 eV above the valence-band top and 0.45 eV below the conduction-band bottom.", "Counting from the valence-band top, the study from r²SCAN's energies, in the same gap, has (+1/0) at 1.02 eV; (0/−1) at 1.39 eV.", "At a charge of +1, its nearest Se (at first 1.73 Å away) moves about 0.15 Å inwards. At a charge of 0, with one unpaired electron and 44% of the atoms' spin on three Ag, its nearest Se (at first 1.73 Å away) moves about 0.15 Å inwards. At a charge of −1, its nearest Se (at first 1.73 Å away) moves about 0.1 Å inwards."]}, "run_times": {"this_property": ["Our DFT code, r²SCAN single point (16 atoms, 50 k-points): 12 s on 4 vCPUs (AMD EPYC).", "Our DFT code, HSE06 single point (16 atoms, 80 k-points): 56 s on 16 vCPUs (AMD EPYC).", "Our DFT code, r²SCAN single point with band energies (16 atoms, 108 k-points, bands at 4 k-points): 10 s on 4 vCPUs (AMD EPYC).", "Our DFT code, r²SCAN DFPT Γ-point phonons, permittivity and Born charges with their ground state (16 atoms, 108 k-points, further k-points of its own for the field's response): 1.9 min on 16 vCPUs (AMD EPYC).", "pydefect, finite-size charge corrections, 13 runs: 2 to 3 s each on 4 vCPUs (AMD EPYC), summing to 34 s.", "Its runs, timed or not, include those on the perfect crystal, and the semilocal search for the defect's structures."]}}